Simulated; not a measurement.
{"material": "amorphous Si₂₆As₂₂Ge₈Se₄₄", "family": "infrared chalcogenide glasses", "design": {"base": "Se", "second": "Si", "second_percent": 26, "third": "Ge", "third_percent": 8, "fourth": "As", "fourth_percent": 22}, "nominal_atomic_percent": {"As": 22.0, "Ge": 8.0, "Se": 44.0, "Si": 26.0}, "method": "One cell of this glass, which learned potentials quenched from the melt and DFT then relaxed. One cell's values scatter about the glass's. The melts were cooled under a load, which was chosen to bring six trial glasses near their measured densities. So fast a quench leaves more disorder than a real glass has, and the composition may really crystallise or unmix. VASP then calculated the cells in r²SCAN+rVV10 at one k-point, without spin. A cell counts as relaxed if no force is over 0.15 eV/Å. A learned potential proposes how the ions follow a strain or a field, and directions in which it slides are pinned. That can leave one cell's modulus a fifth too high. The moduli are Voigt's averages, an upper bound. Neighbours are counted within 0.4 Å of the sum of their covalent radii but not across four-membered rings, and their means are over the atoms. The mean bond length averages each kind of bond's median. The formation energy is from the elements' crystals and molecules, whose runs had their own cutoff and k-meshes, with no correction. The electrons' responses are plain r²SCAN's. The spectrum is of independent electrons on a finer mesh, with the empty bands raised by HSE06's shift. Tauc's line is fitted where α is 100,000 to 400,000 per cm. The index is at 1550 nm, from that spectrum alone. The index leaves out the defects' absorption, below the Tauc gap or under 0.25 eV in r²SCAN. A nearly gapless cell's index can be a fifth from the others'.", "check_against_measurements": {"summary": "Against measurements on chalcogenide films and glasses, this method's mean error, and its root-mean-square error in a change, were: density 3% low and 4% (32 cases, and 1 with no value); Young's modulus 14% low and 20% (32 cases); index 7% high and 11% (18 cases); dielectric constant κ 4% high and 24% (8 cases, and 2 with no value); Tauc gap 22% low and 29% (27 cases). Over amorphous materials of all sorts, they were 1% high and 2% for 50 bond lengths, and 1% high and 13% for 53 coordination numbers. Between like materials the Tauc gap did no better than predicting no change. There were too few cases to judge dielectric constant κ. No formation energy or thermal conductivity was compared.", "properties": {"density": {"bar": "met", "least_change_taken_as_resolved": "10%"}, "Young's modulus": {"bar": "missed, with an error in a change of 20%, against a bar of 13% and 44% for predicting no change", "least_change_taken_as_resolved": "22%"}, "refractive index": {"bar": "missed, with an error in a change of 11%, against a bar of 3.5% and 22% for predicting no change", "least_change_taken_as_resolved": "13%"}, "mean bond length": {"bar": "missed, with an error in a change of 2.7% among films, against a bar of 2% and 22% for predicting no change", "least_change_taken_as_resolved": "4%"}, "mean coordination number": {"bar": "missed, with an error in a change of 13% (15% among films), against a bar of 10% and 69% for predicting no change", "least_change_taken_as_resolved": "17%"}}, "failed": {"Tauc gap, between like materials": "an error in a change of 29%, against a bar of 9% and 24% for predicting no change"}}, "atoms_in_the_cell": {"As": 22, "Ge": 8, "Se": 44, "Si": 26}, "density_g_per_cm3": 3.854, "youngs_modulus_gpa": 24.32, "mean_coordination": 2.9, "mean_bond_length_angstrom": 2.374, "formation_energy_ev_per_atom": -0.208, "bulk_modulus_gpa": 17.991, "shear_modulus_gpa": 9.539, "failures": [], "structure_from_the_learned_potential": {"cubic_cell_side_angstrom": 14.057, "positions_angstrom": {"As": [[13.638, 11.765, 2.531], [9.8, 2.36, 8.39], [11.363, 3.123, 3.952], [14.034, 6.305, 5.012], [5.311, 0.667, 7.205], [11.359, 8.58, 1.553], [5.833, 11.555, 5.623], [6.011, 12.41, 1.698], [8.274, 9.614, 3.076], [12.322, 11.891, 0.403], [9.609, 11.654, 3.331], [4.78, 3.791, 2.968], [5.202, 13.846, 4.928], [4.588, 3.151, 11.797], [2.263, 3.993, 11.877], [10.933, 0.194, 8.735], [10.77, 2.751, 0.096], [12.88, 9.543, 13.861], [3.818, 10.929, 6.904], [1.778, 11.269, 1.23], [10.271, 4.231, 1.956], [3.475, 3.62, 13.956]], "Ge": [[9.192, 0.681, 0.245], [13.461, 4.349, 3.619], [0.144, 2.564, 7.59], [1.911, 11.807, 5.443], [12.188, 0.482, 10.902], [7.557, 0.344, 4.5], [6.007, 10.555, 3.35], [8.308, 13.499, 2.344]], "Se": [[0.224, 1.029, 13.751], [3.467, 13.787, 13.368], [13.807, 12.731, 10.258], [3.75, 13.2, 10.241], [1.184, 3.12, 4.7], [7.8, 8.275, 0.076], [13.821, 2.241, 10.162], [2.128, 9.171, 4.672], [7.07, 11.749, 9.064], [4.793, 8.05, 9.077], [12.452, 9.109, 9.998], [1.195, 7.605, 8.362], [7.266, 5.216, 8.047], [13.967, 4.308, 1.284], [12.476, 1.217, 3.024], [2.8, 0.844, 2.55], [7.203, 2.082, 0.773], [9.76, 10.594, 11.682], [5.319, 10.522, 12.239], [8.869, 13.579, 6.372], [7.968, 8.006, 10.351], [5.199, 7.146, 5.568], [11.417, 9.375, 5.311], [13.504, 5.494, 11.097], [3.458, 4.607, 8.261], [4.909, 3.395, 5.362], [1.964, 0.107, 7.305], [8.976, 6.334, 4.931], [7.934, 1.355, 9.597], [7.813, 4.953, 12.68], [1.287, 7.801, 1.555], [4.79, 8.9, 2.084], [1.376, 8.072, 12.086], [6.625, 5.229, 2.454], [4.606, 6.896, 12.861], [8.136, 2.633, 4.566], [3.184, 5.586, 2.727], [12.667, 0.414, 7.031], [0.195, 11.0, 7.055], [8.048, 8.954, 6.967], [12.45, 4.373, 7.482], [10.339, 3.622, 10.397], [7.058, 13.567, 12.295], [10.776, 6.863, 12.49]], "Si": [[10.424, 10.763, 1.3], [5.758, 12.299, 10.865], [12.618, 9.588, 3.27], [12.897, 2.288, 1.02], [3.868, 13.032, 7.972], [7.313, 6.825, 6.446], [0.108, 12.993, 8.065], [0.326, 8.133, 3.611], [3.488, 13.018, 1.451], [2.627, 9.447, 2.424], [8.53, 7.088, 12.337], [12.449, 4.025, 9.687], [2.787, 6.318, 11.614], [7.332, 13.821, 8.047], [3.047, 6.613, 9.283], [8.048, 3.43, 2.386], [2.083, 5.238, 4.707], [6.351, 6.507, 9.751], [8.748, 10.353, 13.737], [6.782, 11.676, 13.568], [0.02, 7.56, 10.311], [5.757, 5.274, 11.727], [3.953, 5.286, 6.115], [9.233, 8.618, 5.033], [2.415, 1.476, 0.352], [11.401, 9.035, 12.053]]}}, "structure_relaxed_by_dft": {"cubic_cell_side_angstrom": 14.047, "positions_angstrom": {"As": [[13.663, 11.806, 2.549], [9.793, 2.386, 8.321], [11.27, 3.129, 3.959], [13.993, 6.309, 5.051], [5.369, 0.632, 7.33], [11.351, 8.642, 1.582], [5.838, 11.563, 5.583], [5.979, 12.41, 1.684], [8.299, 9.692, 3.077], [12.381, 11.918, 0.379], [9.633, 11.729, 3.335], [4.739, 3.743, 2.994], [5.153, 13.898, 5.001], [4.575, 3.125, 11.8], [2.257, 3.993, 11.878], [11.016, 0.277, 8.622], [10.676, 2.76, 0.103], [12.919, 9.551, 13.88], [3.862, 10.878, 6.854], [1.8, 11.224, 1.278], [10.213, 4.277, 1.94], [3.469, 3.633, 13.966]], "Ge": [[9.099, 0.703, 0.164], [13.367, 4.383, 3.633], [0.276, 2.67, 7.629], [1.983, 11.8, 5.36], [12.165, 0.492, 10.838], [7.494, 0.36, 4.481], [5.987, 10.55, 3.32], [8.29, 13.543, 2.319]], "Se": [[0.177, 1.065, 13.725], [3.426, 13.827, 13.336], [13.842, 12.816, 10.162], [3.625, 12.847, 10.203], [1.047, 3.087, 4.752], [7.826, 8.263, 0.106], [13.775, 2.301, 10.202], [2.162, 9.135, 4.677], [7.103, 11.633, 9.07], [4.874, 8.044, 9.123], [12.447, 9.164, 10.017], [1.26, 7.723, 8.362], [7.277, 5.176, 8.018], [13.96, 4.302, 1.296], [12.405, 1.245, 3.017], [2.711, 0.799, 2.566], [7.12, 2.108, 0.75], [9.748, 10.573, 11.706], [5.392, 10.386, 12.232], [8.852, 13.534, 6.305], [8.077, 7.893, 10.329], [5.163, 7.078, 5.551], [11.4, 9.409, 5.32], [13.525, 5.54, 11.034], [3.486, 4.627, 8.319], [4.828, 3.309, 5.394], [2.062, 0.132, 7.198], [8.98, 6.349, 4.895], [8.189, 1.096, 9.683], [7.812, 4.944, 12.777], [1.259, 7.754, 1.569], [4.814, 8.847, 2.041], [1.4, 8.089, 12.086], [6.554, 5.236, 2.494], [4.616, 6.856, 12.869], [8.112, 2.653, 4.535], [3.11, 5.523, 2.776], [12.806, 0.598, 6.969], [0.21, 11.055, 6.965], [7.958, 8.949, 6.901], [12.401, 4.313, 7.451], [10.258, 3.709, 10.345], [6.905, 13.534, 12.267], [10.821, 6.849, 12.528]], "Si": [[10.438, 10.843, 1.305], [5.719, 12.164, 10.825], [12.639, 9.607, 3.301], [12.825, 2.323, 1.006], [3.88, 12.963, 7.951], [7.284, 6.791, 6.412], [0.168, 13.064, 7.96], [0.332, 8.121, 3.641], [3.47, 13.031, 1.418], [2.654, 9.369, 2.423], [8.57, 7.062, 12.369], [12.389, 4.055, 9.675], [2.786, 6.316, 11.607], [7.398, 13.712, 8.067], [3.074, 6.656, 9.286], [7.993, 3.45, 2.36], [2.028, 5.186, 4.768], [6.401, 6.444, 9.761], [8.751, 10.364, 13.777], [6.762, 11.65, 13.567], [0.04, 7.621, 10.296], [5.788, 5.237, 11.755], [3.922, 5.229, 6.146], [9.221, 8.636, 5.01], [2.357, 1.505, 0.361], [11.417, 9.036, 12.084]]}}, "run_times": ["melt and quench on a learned NEP in LAMMPS, and an anneal on PET-MAD-S 1.6, 6 runs (100 atoms): 1,468 to 1,532 s each on 4 vCPUs (AMD EPYC).", "r²SCAN+rVV10 relaxation in VASP, 6 runs (100 atoms): 403 to 1,152 s each on 16 vCPUs (AMD EPYC, Intel Xeon).", "r²SCAN response to a field in VASP, 4 runs (100 atoms): 1,192 to 3,865 s each on 16 vCPUs (AMD EPYC, Intel Xeon).", "r²SCAN+rVV10 force constants in VASP, 4 runs (100 atoms): 339 to 771 s each on 16 vCPUs (AMD EPYC, Intel Xeon).", "r²SCAN+rVV10 elastic constants in VASP, 6 runs (100 atoms): 586 to 2,527 s each on 16 vCPUs (AMD EPYC, Intel Xeon).", "HSE06 levels in VASP, 4 runs (100 atoms): 161 to 243 s each on 16 vCPUs (AMD EPYC).", "r²SCAN optical spectrum in VASP, 4 runs (100 atoms): 735 to 947 s each on 16 vCPUs (AMD EPYC)."]}